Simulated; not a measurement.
{"formula": "HfGa2Al", "space_group": "I-4m2", "property": "optical response and colour of a metal", "method": {"name": "r²SCAN", "program": "dft", "known_error": "In our tests on 21 metals, its reflectance near 633 nm missed the measured one by 4 percentage points in the median, but by 19 to 28 in copper, TiN and AuAl₂, and in an earlier test by 38 in VN."}, "notes": ["The spectrum is that of independent particles, without local fields or spin–orbit coupling. The free electrons' damping isn't calculated, but taken as 0.1 eV. The transitions between bands are smeared by 0.1 eV, and their lifetimes, which would smooth peaks and dips, are left out.", "A reflectance is a flat surface's at normal incidence, and the colour is that of its mirror reflection in daylight. They and ε are means over polarisations. The film is free-standing and has that mean ε, and the sunlight is AM1.5G. The sphere is far smaller than the wavelength, and a value for a range is a mean over photon energy.", "The lowest plasmon is taken as the first energy at which ε₁ rises through zero with an ε₂ under 2, or under 5 if that zero is sharp. The strongest peak of energy loss can lie far higher. Over 8 eV ε₁ often grazes zero, so the plasmon can be many eV wide, and another zero could have counted. Its energy hasn't been tested against measurement."], "structure": {"cell": {"a": 3.861, "c": 9.032}, "sites": [["Hf", "2a", 0, 0, 0], ["Ga", "2b", 0, 0, 0.5], ["Ga", "2c", 0, 0.5, 0.25], ["Al", "2d", 0, 0.5, 0.75]], "relaxed_in": "r²SCAN", "starting_structure": "a guess, made by putting other elements into another crystal's structure, and relaxing or resizing it with learned potentials"}, "values": {"unscreened_plasma_energy_of_free_electrons_eV": 5.36, "least_unscreened_plasma_energy_over_polarisations_eV": 4.96, "polarisation_of_plasmon_and_onset": "across c", "lowest_plasmon_eV": 16.02, "interband_onset_eV": null, "reflectance_percent": {"450 nm": 59, "550 nm": 51, "633 nm": 47, "650 nm": 47}, "permittivity_at_633_nm": {"ε1": 15, "ε2": 18}, "interband_ε2": {"0.5 eV": 19, "0.75 eV": 13, "1 eV": 13, "1.25 eV": 11, "1.5 eV": 15, "2 eV": 18, "3 eV": 32, "5 eV": 11}, "colour_CIELAB": {"L*": 77, "a*": -2, "b*": -7, "C*": 8}, "sunlight_absorbed_by_an_opaque_piece_percent": 46, "daylight_through_a_10_nm_film_percent": 18, "width_of_hyperbolic_range_eV": 0.0, "absorption_of_a_small_sphere_in_water_um2_per_um3": {"400 to 700 nm": 6.6, "700 to 1350 nm": 5.9}, "mean_interband_ε2_from_800_to_2500_nm": 13}, "ground_state": {"method": "r²SCAN", "program": "dft", "energy_above_hull_meV_per_atom": 0, "magnetic_order": "none"}, "notes_on_the_results": {"notes": ["The free electrons' plasma energy is 5.36 eV (5.6 across c and 5.0 along c). The plasmon is given for light polarised across c, where the crystal conducts best. That polarisation's ε₁ first rises through zero at 1.19 eV, but with an ε₂ of 13 that is too damped to count as a plasmon. The lowest zero that is sharp, or has little loss, is the plasmon at 16.02 eV.", "Up to 8 eV, the mean ε₂ of the transitions between bands has a local peak of 34 at 2.8 eV. For light polarised across c, the ε₂ of the transitions between bands is already over 1 at 0.3 eV, the lowest energy that is looked at, so no onset is given. A clear window, in which it stays under 1 just above the plasmon, is looked for only where the plasmon lies under 5 eV.", "At 633 nm, depending on the polarisation, it reflects 44% across c and 52% along c, a contrast of 7 points by the unrounded values.", "Between 0.5 and 5 eV, a small sphere of it in water absorbs with its most prominent peak at 1.16 eV, where its cross-section for each volume is 8.1 μm² per μm³ and ε is −1.3 + 13i for the polarisation that absorbs most. By 5 eV that cross-section has risen further, to 41. The sphere's plasmon needs ε₁ near −3.5 and a small ε₂.", "From 2.78 eV to 3.28 eV, ε₁ is negative for one polarisation and positive for another, and that is the widest of several such stretches. But to count as hyperbolic it has to be larger in size than ε₂ in both, and no such range is 0.05 eV wide. Within that stretch it comes nearest at 2.95 eV, where ε is 8.4 + 32i across c and −8.5 + 34i along c."]}, "run_times": {"this_property": ["r²SCAN single point with independent-particle optics (4 atoms, 864 k-points, 26 empty bands, k·p interpolation between the k-points): 5.8 min on 4 vCPUs (AMD EPYC)."]}}